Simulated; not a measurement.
{"formula": "RbI3", "space_group": "Pnma", "property": "band gap", "method": {"name": "HSE06, without phonons or spin–orbit coupling, but for the values that name the coupling", "program": "dft", "known_error": "In our tests on 150 semiconductors to which it gave 1 to 4 eV, HSE06 missed the measured gap by 0.3 eV on average, and was up to about 1 eV too narrow in ionic ones."}, "notes": ["HSE06's band edges were sought on its k-mesh, at points where the ground state's bands lie at or near their edges, and where its own levels pointed to a narrower gap. So a place that symmetry doesn't fix is usually taken from those bands, and is only rough.", "The change that spin–orbit coupling makes to the gap is from HSE06 made self-consistent with it.", "In our tests on 16 gaps under 4 eV, HSE06 with the coupling was 0.2 eV narrower than measured on average, and it can be 1 eV narrower in an ionic crystal.", "Coordinates of k are in the reciprocal axes of the conventional cell."], "values": {"band_gap_eV": 2.58, "gap_type": "indirect", "valence_top_at": "near k = (0, 0.3, 0)", "conduction_bottom_at": "zone-boundary point k = (0, 0, 0.5)", "least_direct_gap_eV": 2.69, "least_direct_gap_at": "near k = (0.41, 0, 0)", "band_gap_with_spin_orbit_eV": 2.39, "gap_type_with_spin_orbit": "indirect, but nearly direct", "least_direct_gap_with_spin_orbit_eV": 2.42}, "structure": {"cell": {"a": 10.742, "b": 6.556, "c": 9.73}, "sites": [["Rb", "4c", 0.1695, 0.25, 0.0272], ["I", "4c", 0.1253, 0.25, 0.5443], ["I", "4c", 0.3428, 0.25, 0.3468], ["I", "4c", 0.4228, 0.25, 0.7625]], "relaxed_in": "r²SCAN+rVV10", "starting_structure": "a calculated one from the Materials Project"}, "ground_state": {"method": "r²SCAN+rVV10", "program": "dft", "energy_above_hull_meV_per_atom": 0, "band_gap_eV": 1.97, "band_gap_with_spin_orbit_eV": 1.82, "magnetic_order": "none"}, "run_times": {"this_property": ["HSE06 single point with band energies (16 atoms, 16 k-points, bands at 3 k-points): 49 s on 32 vCPUs (AMD EPYC).", "HSE06 single point with band energies (16 atoms, 8 k-points, bands at 4 k-points): 41 s on 16 vCPUs (AMD EPYC).", "HSE06+SOC single point with band energies (16 atoms, 8 k-points, bands at 4 k-points): 3.8 min on 32 vCPUs (AMD EPYC).", "Together these used 2.7 vCPU-hours."]}}